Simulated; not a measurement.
{"material": "amorphous SiO₂/largely crystalline HfO₂ with an oxide layer of 75% Cs and 25% Mg", "family": "dipole layers between amorphous silica and largely crystalline hafnia", "design": {"dopant": "Cs", "codopant": "Mg", "share": 25}, "added_cations_1e14_per_cm2": {"Cs": 5.44, "Mg": 1.81}, "method": "Learned potentials made this structure. NEP89 quenched the two films, and PET-MAD relaxed them, and then, with every mass set to 25 u, melted the middle of the stack at 5000 K, held it at 3200 K for 4.5 ps, cooled it to 1400 K in 9 ps and then to 100 K, and relaxed it. r²SCAN at 500 eV (PAW, Γ point, dipole correction) then relaxed it for up to 12 steps, towards 0.12 eV/Å. Atoms tagged 0 stayed where the potentials put them, and those tagged 2 moved as one body. The undoped stacks' and crystalline oxides' values were calculated beforehand in the DFT code, with the same PAW files. A threshold shift is the vacuum step of a blank, which is the same stack with a layer of HfO₂, less this stack's.", "check_against_measurements": "This method missed its check: for six elements, differences between mean shifts were 0.32 V off, where 0.25 was allowed and predicting no change gives 0.44. That supports a large change's direction, and not its size. The other quantities are unchecked. No measured shift was compared for Cs.", "limits": "There is no silicon channel, gate metal or fixed charge, and the layer was put at the interface by hand. The potentials have no explicit long-range electrostatics. PET-MAD's energies favour large dipoles more than r²SCAN's do, so it probably exaggerates differences between layers. The slab's free faces can set its gap. The melt's height is fixed by an assumed volume for each oxide, which the added thickness mostly repeats.", "note": "This is one small glass. Its step scatters from glass to glass by 0.6 to 1.2 V, depending on the layer, so only the mean of many is a prediction. A state's shares are as the DFT code divides it among the atoms, and another division would give other shares.", "zero_of_the_shifts": "The blank only adds HfO₂ to HfO₂, which should shift nothing, yet its vacuum step lies 0.26 ± 0.05 V from that of the stack with no layer, for an unknown cause. So the zero of these shifts is unsure by about that much, and those from the blank were mostly more negative than the measured ones.", "threshold_shift_of_all_cells_V": {"mean": -1.752, "standard_error": 0.116, "cells": 122, "mean_from_the_stack_with_no_layer": -1.481}, "r2SCAN": {"vacuum_step_hafnia_less_silica_eV": 0.363, "slab_gap_eV": 3.524, "highest_filled_state_shares": {"O": 0.89, "Si": 0.0, "Hf": 0.05, "Cs": 0.06, "Mg": 0.0}, "lowest_empty_state_shares": {"O": 0.52, "Si": 0.09, "Hf": 0.05, "Cs": 0.32, "Mg": 0.02}, "threshold_shift_V": -2.053, "largest_force_left_eV_per_angstrom": 0.325, "dopants": {"Cs": {"effective_coordination_number": 4.64, "oxygen_bond_angstrom": 2.981, "share_of_its_oxygens_on_Si": 0.52, "share_of_its_oxygens_on_Hf": 0.48}, "Mg": {"effective_coordination_number": 3.96, "oxygen_bond_angstrom": 1.975, "share_of_its_oxygens_on_Si": 0.29, "share_of_its_oxygens_on_Hf": 0.71}}, "Si_O_Si_bridges": 46, "oxygens_on_one_Si": 4, "O_O_bonds": 0}, "structure_from_the_learned_potentials": {"cell_angstrom": [10.5, 10.5, 30.0], "elements": "O O O O O O O O O Si O O Si Si O Si Si Si O O O O O O O Si O O O O O Si O O O O O O O O O O Si Si Si O Si O O O Si O O O Si Si O O Si Si Si O Si O Si Si O O Si O Si Si O Hf O O O O O O O Hf Hf O O O Hf Hf O Hf O O O Hf Hf O Hf O O O Hf O O O O O O Hf O O O O Hf O O Hf O Hf Hf O O O O Hf O Hf O O O O O Hf O Hf Hf O Hf Hf O Hf O Hf O O Cs Cs O O O Cs O Cs Cs Mg Mg Cs O", "tags": "1001000100101011101011011101100011011110001100100000001011101111101100002221211212211121211222111111121212112122211111221221121112222212212221221111111111111", "positions_angstrom": [[2.62, 2.66, 10.416], [7.977, 2.748, 7.023], [0.426, 9.484, 7.605], [2.648, 9.923, 13.177], [2.584, 2.646, 5.895], [4.185, 0.449, 6.356], [9.515, 9.741, 5.418], [1.541, 5.655, 9.979], [2.039, 4.202, 7.922], [7.746, 1.691, 8.218], [0.125, 10.009, 12.404], [6.371, 1.012, 7.761], [2.641, 1.211, 9.625], [0.568, 9.525, 5.979], [6.132, 4.552, 13.361], [5.336, 5.208, 9.843], [1.714, 5.849, 11.561], [9.56, 9.828, 8.393], [6.276, 10.262, 10.58], [1.297, 8.131, 5.481], [8.618, 6.058, 10.335], [4.165, 0.72, 9.714], [8.597, 4.931, 5.781], [8.794, 8.147, 12.048], [7.528, 2.037, 9.806], [2.595, 2.931, 12.038], [0.085, 3.268, 6.393], [8.503, 5.545, 12.918], [5.556, 6.526, 10.745], [8.351, 9.051, 7.637], [9.152, 0.88, 8.223], [5.559, 10.349, 7.014], [4.014, 2.888, 12.863], [0.254, 6.423, 12.012], [2.138, 6.81, 7.657], [1.752, 0.236, 10.573], [9.634, 9.427, 9.947], [6.417, 2.098, 12.143], [1.892, 4.382, 12.275], [9.245, 4.48, 8.365], [2.243, 1.184, 8.048], [7.773, 6.522, 7.732], [9.112, 6.559, 11.819], [4.516, 7.456, 11.67], [9.147, 3.828, 6.857], [1.614, 5.299, 5.598], [5.487, 3.46, 12.365], [8.038, 7.598, 5.396], [1.598, 0.23, 5.646], [6.657, 4.666, 8.992], [1.607, 3.85, 6.403], [4.051, 5.562, 8.915], [10.165, 6.702, 6.761], [6.602, 9.758, 5.875], [7.069, 1.08, 11.047], [1.216, 6.734, 6.322], [1.605, 1.795, 12.652], [5.13, 7.795, 13.051], [4.931, 9.8, 9.773], [2.69, 1.112, 6.478], [7.513, 5.185, 14.253], [3.021, 6.705, 11.888], [9.341, 9.596, 11.524], [4.172, 8.693, 10.628], [1.644, 0.148, 12.241], [8.066, 5.465, 8.913], [5.086, 4.002, 10.893], [8.345, 0.378, 11.789], [8.619, 6.443, 6.36], [5.19, 9.317, 8.246], [2.451, 5.576, 8.67], [8.099, 9.102, 6.026], [5.508, 3.922, 22.787], [4.039, 7.423, 24.174], [2.743, 2.176, 24.549], [9.686, 3.844, 18.94], [5.185, 9.172, 24.6], [6.853, 5.668, 20.772], [9.249, 6.7, 18.45], [8.038, 3.924, 22.597], [6.89, 7.635, 18.804], [6.625, 5.672, 23.078], [1.374, 2.176, 23.074], [1.654, 3.922, 18.975], [0.092, 9.384, 17.012], [6.094, 5.582, 17.257], [1.375, 9.174, 23.072], [0.288, 5.61, 19.311], [10.436, 2.172, 24.601], [3.032, 0.393, 20.465], [4.126, 2.133, 20.574], [2.744, 9.177, 24.547], [2.742, 5.678, 24.548], [4.038, 0.422, 24.177], [8.234, 3.861, 20.456], [1.58, 5.695, 20.937], [3.078, 3.933, 20.449], [4.377, 0.254, 18.843], [1.654, 2.182, 20.998], [4.348, 7.485, 18.887], [5.564, 9.173, 19.409], [2.788, 7.424, 22.59], [1.641, 9.222, 20.876], [5.183, 5.672, 24.6], [9.364, 9.038, 20.215], [7.993, 5.675, 24.554], [6.904, 0.317, 18.989], [5.621, 2.096, 19.051], [0.258, 3.925, 22.788], [1.409, 7.408, 18.95], [0.259, 7.425, 22.787], [10.437, 9.174, 24.6], [9.289, 7.424, 24.18], [9.418, 2.191, 20.899], [6.892, 2.134, 20.906], [5.504, 5.719, 19.171], [9.649, 0.681, 18.925], [0.418, 9.38, 18.863], [4.037, 3.922, 24.178], [8.039, 0.424, 22.595], [4.158, 9.147, 20.836], [7.995, 2.176, 24.555], [8.04, 7.423, 22.596], [0.351, 2.235, 19.484], [9.412, 5.666, 20.783], [6.626, 2.174, 23.08], [4.47, 3.972, 18.926], [5.698, 2.17, 17.055], [7.049, 3.678, 18.856], [2.788, 0.424, 22.591], [5.51, 0.424, 22.788], [9.291, 0.423, 24.178], [0.26, 0.424, 22.784], [1.374, 5.676, 23.074], [2.885, 7.453, 20.434], [5.185, 2.173, 24.604], [6.626, 9.174, 23.077], [8.273, 0.41, 20.458], [5.512, 7.423, 22.787], [9.288, 3.923, 24.181], [7.994, 9.176, 24.553], [8.256, 7.348, 20.323], [2.786, 3.924, 22.593], [10.436, 5.674, 24.602], [4.209, 6.41, 15.366], [8.44, 0.839, 16.4], [7.475, 6.543, 15.108], [6.911, 9.132, 20.968], [7.866, 3.928, 15.187], [5.344, 10.297, 13.981], [1.666, 0.583, 18.93], [9.715, 3.162, 11.473], [2.912, 1.515, 16.418], [7.696, 6.703, 17.137], [6.726, 3.792, 16.846], [0.551, 7.996, 14.795], [4.051, 5.729, 20.694]]}, "structure_after_r2SCAN": {"cell_angstrom": [10.5, 10.5, 30.0], "elements": "O O O O O O O O O Si O O Si Si O Si Si Si O O O O O O O Si O O O O O Si O O O O O O O O O O Si Si Si O Si O O O Si O O O Si Si O O Si Si Si O Si O Si Si O O Si O Si Si O Hf O O O O O O O Hf Hf O O O Hf Hf O Hf O O O Hf Hf O Hf O O O Hf O O O O O O Hf O O O O Hf O O Hf O Hf Hf O O O O Hf O Hf O O O O O Hf O Hf Hf O Hf Hf O Hf O Hf O O Cs Cs O O O Cs O Cs Cs Mg Mg Cs O", "tags": "1001000100101011101011011101100011011110001100100000001011101111101100002221211212211121211222111111121212112122211111221221121112222212212221221111111111111", "positions_angstrom": [[2.499, 2.608, 10.363], [7.977, 2.748, 7.023], [0.426, 9.484, 7.605], [2.657, 9.731, 12.854], [2.584, 2.646, 5.895], [4.185, 0.449, 6.356], [9.515, 9.741, 5.418], [1.538, 5.668, 9.968], [2.039, 4.202, 7.922], [7.746, 1.691, 8.218], [0.04, 9.964, 12.406], [6.371, 1.012, 7.761], [2.552, 1.15, 9.624], [0.568, 9.525, 5.979], [5.958, 4.495, 13.16], [5.32, 5.15, 9.83], [1.646, 5.786, 11.561], [9.56, 9.828, 8.393], [6.228, 10.215, 10.549], [1.297, 8.131, 5.481], [8.613, 6.102, 10.287], [4.055, 0.616, 9.796], [8.597, 4.931, 5.781], [8.716, 8.083, 12.04], [7.512, 2.003, 9.804], [2.435, 2.854, 11.968], [0.085, 3.268, 6.393], [8.413, 5.445, 12.824], [5.535, 6.386, 10.826], [8.351, 9.051, 7.637], [9.152, 0.88, 8.223], [5.559, 10.349, 7.014], [3.879, 2.836, 12.748], [0.207, 6.401, 12.016], [2.138, 6.81, 7.657], [1.57, 0.179, 10.458], [9.572, 9.385, 9.939], [6.327, 2.023, 12.107], [1.694, 4.281, 12.25], [9.245, 4.48, 8.365], [2.243, 1.184, 8.048], [7.773, 6.522, 7.732], [9.072, 6.507, 11.789], [4.469, 7.372, 11.67], [9.147, 3.828, 6.857], [1.614, 5.299, 5.598], [5.345, 3.35, 12.218], [8.038, 7.598, 5.396], [1.598, 0.23, 5.646], [6.657, 4.666, 8.992], [1.607, 3.85, 6.403], [4.051, 5.562, 8.915], [10.165, 6.702, 6.761], [6.602, 9.758, 5.875], [7.032, 1.028, 11.017], [1.216, 6.734, 6.322], [1.561, 1.65, 12.612], [5.11, 7.848, 12.996], [4.876, 9.725, 9.785], [2.69, 1.112, 6.478], [7.258, 5.139, 14.03], [3.007, 6.55, 11.937], [9.27, 9.524, 11.524], [4.14, 8.515, 10.516], [1.558, 0.014, 12.115], [8.066, 5.465, 8.913], [5.004, 3.84, 10.726], [8.269, 0.307, 11.804], [8.619, 6.443, 6.36], [5.19, 9.317, 8.246], [2.451, 5.576, 8.67], [8.099, 9.102, 6.026], [5.016, 3.229, 22.224], [3.546, 6.73, 23.612], [2.25, 1.483, 23.987], [9.154, 3.153, 18.383], [4.692, 8.479, 24.037], [6.363, 5.007, 20.25], [8.777, 6.015, 17.945], [7.545, 3.231, 22.034], [6.399, 6.968, 18.313], [6.132, 4.979, 22.515], [0.882, 1.482, 22.512], [1.138, 3.222, 18.376], [-0.293, 8.599, 16.538], [5.536, 4.98, 16.669], [0.883, 8.481, 22.509], [-0.209, 4.902, 18.81], [9.944, 1.479, 24.038], [2.554, -0.266, 19.911], [3.659, 1.461, 20.017], [2.251, 8.484, 23.984], [2.249, 4.985, 23.986], [3.546, -0.271, 23.614], [7.749, 3.196, 19.933], [1.114, 4.97, 20.376], [2.564, 3.233, 19.882], [3.918, -0.393, 18.287], [1.171, 1.514, 20.421], [3.856, 6.816, 18.342], [5.068, 8.485, 18.89], [2.296, 6.731, 22.027], [1.17, 8.534, 20.285], [4.691, 4.979, 24.037], [8.885, 8.347, 19.708], [7.5, 4.982, 23.991], [6.432, -0.398, 18.427], [5.177, 1.396, 18.523], [-0.234, 3.232, 22.225], [0.928, 6.673, 18.415], [-0.233, 6.732, 22.224], [9.944, 8.481, 24.037], [8.797, 6.731, 23.617], [8.929, 1.497, 20.34], [6.412, 1.441, 20.294], [5.019, 4.958, 18.622], [9.16, -0.036, 18.367], [-0.033, 8.706, 18.401], [3.545, 3.228, 23.615], [7.546, -0.269, 22.032], [3.665, 8.474, 20.289], [7.502, 1.483, 23.992], [7.547, 6.73, 22.033], [-0.167, 1.538, 18.932], [8.932, 4.971, 20.276], [6.133, 1.481, 22.517], [3.917, 3.244, 18.305], [5.416, 1.536, 16.51], [6.476, 3.164, 18.382], [2.296, -0.269, 22.028], [5.018, -0.269, 22.225], [8.798, -0.27, 23.616], [-0.233, -0.269, 22.221], [0.881, 4.982, 22.511], [2.418, 6.748, 19.876], [4.692, 1.48, 24.042], [6.134, 8.48, 22.514], [7.789, -0.293, 19.909], [5.02, 6.73, 22.224], [8.796, 3.23, 23.618], [7.501, 8.483, 23.99], [7.762, 6.664, 19.833], [2.293, 3.231, 22.03], [9.943, 4.981, 24.039], [3.821, 6.735, 15.211], [7.928, -0.51, 15.894], [7.178, 6.5, 14.848], [6.431, 8.454, 20.421], [7.683, 3.911, 15.0], [5.015, 10.429, 13.9], [1.191, -0.068, 18.383], [9.505, 2.557, 13.38], [2.518, 1.536, 16.086], [7.191, 6.086, 16.748], [6.337, 3.235, 16.367], [-0.094, 6.248, 15.316], [3.578, 5.01, 20.11]]}, "run_times": ["melt and quench of 2 cells with the learned potential PET-MAD, 64 runs (157 atoms): 2,923 to 5,324 s each on 4 vCPUs (AMD EPYC, Intel Xeon).", "r²SCAN relaxation, 126 runs (157 atoms): 111 to 1,093 s each on 16 vCPUs (AMD EPYC, Intel Xeon).", "HSE06 single point, 4 runs (157 atoms): 379 to 848 s each on 16 vCPUs (AMD EPYC, Intel Xeon)."]}